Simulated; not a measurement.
{"formula": "ZnBe2Te3", "space_group": "Cc", "property": "electric field gradients and quadrupole couplings", "method": {"name": "r²SCAN", "program": "dft", "known_error": "In our tests on 74 crystals, 83 quadrupole couplings of various elements lay typically 10% from the measured ones, and within 25% four times in five, though small ones can be far off."}, "notes": ["The gradients are for atoms at rest. Vzz is the tensor's principal value of largest size. A coupling is the size of eQVzz/h, for the isotope's tabulated quadrupole moment Q (Stone, IAEA, INDC(NDS)-0833, 2021). A site's number counts its element's sites in the structure's order.", "Spin–orbit coupling is left out, which can move the gradients at and beside Te. In our tests it moved some heavy elements' by next to nothing, and Bi's in Bi₂Se₃ by over half.", "The remaining notes are on the crystal's structure and ground state.", "The gap in r²SCAN is typically 20 to 30% too narrow, by our tests.", "With spin–orbit coupling a gap in r²SCAN is usually too narrow, so it needn't be nearer the real one than the gap without."], "values": {"sites": {"Zn": {"Vzz_1e21_V_per_m2": 0.43, "asymmetry": 0.56, "Vzz_axis": "at 57° to its shortest bond (to Te)", "isotope": "67Zn", "quadrupole_coupling_size_MHz": 1.25, "highest_NQR_line_MHz": 0.357}, "Be1": {"Vzz_1e21_V_per_m2": -0.036, "asymmetry": 0.32, "isotope": "9Be", "quadrupole_coupling_size_MHz": 0.046, "highest_NQR_line_MHz": 0.023}, "Be2": {"Vzz_1e21_V_per_m2": -0.031, "asymmetry": 0.67, "isotope": "9Be", "quadrupole_coupling_size_MHz": 0.04, "highest_NQR_line_MHz": 0.021}, "Te1": {"Vzz_1e21_V_per_m2": 1.65, "asymmetry": 0.76}, "Te2": {"Vzz_1e21_V_per_m2": -1.19, "asymmetry": 0.45}, "Te3": {"Vzz_1e21_V_per_m2": 1.98, "asymmetry": 0.35}}}, "structure": {"cell": {"a": 7.108, "b": 12.336, "c": 7.1, "beta": 109.23}, "sites": [["Zn", "4a", 0, 0.0858, 0], ["Be", "4a", 0.0001, 0.4168, 0.0008], ["Be", "4a", 0.0013, 0.2537, 0.5013], ["Te", "4a", 0.1082, 0.4181, 0.3688], ["Te", "4a", 0.1329, 0.26, 0.8704], ["Te", "4a", 0.1369, 0.0931, 0.39]], "relaxed_in": "r²SCAN", "starting_structure": "a calculated one from the Alexandria database"}, "ground_state": {"method": "r²SCAN", "program": "dft", "energy_above_hull_meV_per_atom": 10, "magnetic_order": "none"}, "run_times": {"this_property": ["r²SCAN single point with electric field gradients (12 atoms, 135 k-points): 20 s on 4 vCPUs (AMD EPYC)."]}}